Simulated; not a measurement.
{"formula": "SrAg2In2", "space_group": "C2/m", "property": "relaxed structure and formation energy", "method": {"name": "r²SCAN", "program": "dft", "known_error": "On alloys and other crystals with few anions or none in our tests, it missed measured formation enthalpies by 0.05 eV per atom and volumes by 1.5% on average. Its competing phases and elements may have used any of our builds. Put on one zero, their energies agreed within 0.13 meV per atom in nine of ten, but about one magnetic run in fifty ended in another state."}, "notes": ["A learned potential took the relaxation's first steps, and DFT finished it. No distortion of lower symmetry was looked for, except any that an order of spins or orbitals brings, so the crystal may be unstable against one.", "The hull is built from a list of measured and predicted phases of these elements, in the same method. Most of those were relaxed by a learned potential and then loosely by DFT, which in a few left the potential's cell as it was.", "In our tests the cohesive energies of 22 transition metals missed by 0.4 eV per atom on average, and a compound carries its elements' errors in proportion.", "The states at the Fermi level are averaged over about 0.1 eV.", "The formation energy is relative to fcc Sr (ferromagnetic in r²SCAN, unlike the real metal; the moments lower that metal by about 8 meV per Sr atom), fcc Ag and tetragonal In."], "values": {"formation_energy_eV_per_atom": -0.326, "energy_above_hull_meV_per_atom": 47, "cohesive_energy_eV_per_atom": 2.79, "band_gap_eV": 0.0, "states_at_fermi_level_per_eV_per_atom": 0.36, "unenhanced_sommerfeld_coefficient_mJ_per_K2_per_mol_of_atoms": 0.85, "density_g_per_cm3": 6.84, "volume_Å3_per_atom": 25.87, "magnetic_order": "none", "dimensions_of_bonding": 3, "is_polar": false, "nearest_neighbours_Å": {"Ag–In": 2.78, "Sr–Ag": 3.41}, "neighbours": {"Sr": "8 Ag (4 at 3.41 and 4 at 3.83 Å) and 10 In at 3.61 to 3.90 Å", "Ag": "4 In (2 at 2.78 and 2 at 2.79 Å), 1 Ag at 2.97 Å and 4 Sr (2 at 3.41 and 2 at 3.83 Å) [2 more Ag at 3.52 Å]", "In": "4 Ag (2 at 2.78 and 2 at 2.79 Å), 1 In at 2.87 Å and 5 Sr at 3.61 to 3.90 Å [1 more In at 3.75 Å]"}, "lowest_mixture_of_other_formulas": [{"formula": "SrIn2", "space_group": "P6_3/mmc", "share_of_atoms": 0.6, "formation_energy_eV_per_atom": -0.621, "structure_is_from": "the Materials Project"}, {"formula": "Ag", "share_of_atoms": 0.4}], "energy_above_that_mixture_meV_per_atom": 47}, "structure": {"cell": {"a": 6.948, "b": 7.108, "c": 6.138, "beta": 121.43}, "sites": [["Sr", "2a", 0, 0, 0], ["Ag", "4h", 0, 0.209, 0.5], ["In", "4i", 0.3967, 0, 0.728]], "relaxed_in": "r²SCAN", "before_relaxation": {"source": "a calculated one from the Alexandria database", "space_group": "C2/m", "cell": {"a": 7.002, "b": 7.108, "c": 6.286, "beta": 121.69}, "sites": [["Sr", "2a", 0, 0, 0], ["Ag", "4h", 0, 0.2115, 0.5], ["In", "4i", 0.3992, 0, 0.7329]]}}, "notes_on_the_results": {"notes": ["Another structure of this formula, one built by analogy with a form of SrAu₂In₂, in space group Pnma, lies 21 meV per atom below the crystal. That structure has a formation energy of −0.347 eV per atom and 25.2 Å³ per atom, and is listed with 20 atoms in its primitive cell. On its own mesh of k-points, that structure's gap is zero in r²SCAN.", "No lower state came from starting with parallel spins."]}, "run_times": {"relaxation_and_ground_state": ["The learned potential PET-MAD, first guess at the structure, which DFT may not use (5 atoms): 12 s on 4 vCPUs (AMD EPYC).", "r²SCAN single point, 5 runs (5 atoms): from 14 s (75 k-points, spin-polarised) to 53 s (800 k-points) on 4 vCPUs (Intel Xeon), summing to 2.2 min.", "r²SCAN relaxation, 2 runs (5 atoms): 11 s (288 k-points, 6 steps) and 13 s (800 k-points, 5 steps) on 16 vCPUs.", "r²SCAN single point with band energies (5 atoms, 360 k-points, bands at 490 k-points): 17 s on 16 vCPUs (Intel Xeon).", "Together these used 20 vCPU-minutes."]}}